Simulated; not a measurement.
{"material": "A free film of antipolar orthorhombic (Pbca) ZrO2 with (211) faces, 5 layers of cations thick, at -3% biaxial strain, bare", "series": ["A free film of antipolar orthorhombic (Pbca) ZrO2 with (211) faces, 5 layers of cations thick, bare. What changes is the strain.", "A free film of ZrO2 with faces that come from the fluorite cube's {111}, 5 layers of cations thick, at -3% biaxial strain, bare. What changes is the phase and its face.", "A free film of a compound in the phase antipolar orthorhombic (Pbca) with (211) faces, 5 layers of cations thick, at -3% biaxial strain, bare. What changes is the compound."], "method": "Plane-wave PAW DFT in VASP 6.6.1, with static nuclei and a 600 eV cutoff, on a neutral periodic film of Zr40O80 with 14 Å of vacuum and a dipole correction. It was cut from the crystal's r²SCAN+rVV10 structure (indexed on a cell of 10.068, 5.263 and 5.085 Å at 90.0°, 90.0° and 90.0°), with a face of 7.099 × 12.074 Å at 88.8°. Energies are on a 1×1 k-mesh that is shifted off Γ. Levels are on a 2×2 one with Γ, which can miss a band's edge, and so are HSE06's energies, as differences from r²SCAN+rVV10's. One-shot HSE06 is HSE06's energy and levels on r²SCAN+rVV10's orbitals, without self-consistency. There is no vibrational energy, substrate or electrode. The learned potential PET-MAD, with an electrostatic term of ours, relaxed 397 arrangements of a face on 1 cut between the layers of cations, with the inside held, and then 20 whole films. It also relaxed 7 starts made from the forms that like films take at another thickness or strain, in a smaller cell or in a like compound. With steps from PET-MAD, r²SCAN+rVV10 relaxed 3 structures, and this is the lowest that keeps the phase. The others ended +0.09 and +0.18 eV from it. No larger cell was searched, and no other phase unless this film or a like one fell into it. Every atom was free, with no symmetry. The other functionals' values are single points on that structure and on its crystal's. By our own marks, a film keeps its phase if at most a twentieth of its middle layers' bonds break, as few are new, and as vectors they lie within 0.35 Å of the crystal's on average. A bond that moves by over 1.2 Å counts as broken.", "known_errors": ["r²SCAN+rVV10's bare surface energies, as means over Wulff shapes, against 17 measured on oxides, nearly all by calorimetry on powders: 28% off on average (our mark is 25%), and 7 are too large in size; the changes between them are 79% off (mark 50%), and 37 of 49 go the right way. This missed our marks. The measurements disagree too: monoclinic ZrO2 has 3.45 J/m² by its heat of solution (Radha et al., 2009), and 1.93 by that of adsorbing water (Drazin and Castro, 2015).", "r²SCAN+rVV10's shifts of the outer atoms, against 18 from diffraction on TiO2, Al2O3, MgO and ZnO: 64% off on average (our mark is 40%), and 12 are too large in size; 16 of 18 have the right sign. This missed our marks.", "The crystals' ionisation energies in HSE06, one-shot or self-consistent, against 9 from photoemission on oxides and GaN: 7% off on average (our mark is 10%), and 3 are too large in size; the changes between them are 71% off (mark 50%), and 24 of 27 go the right way. This missed our marks.", "A search with twice the effort, from another seed, found a lower form, by over 0.02 J/m², in 0 of 40 bare films that keep their phase. The largest gain was 0.00 J/m², or 0% of their mean surface energy.", "The records give the forms so found, but a film with no such start may have missed as much.", "In PBEsol, Quantum ESPRESSO's energies for each area differ from VASP's by 1.1% on average, in 82 of our bare films.", "On average over the 319 of our bare ZrO2 films that had both, one-shot HSE06 differs from self-consistent HSE06 by 0.2% in the energy for each area, +0.05 eV (+0.6%) in the ionisation energy and +0.12 eV (+2.4%) in the gap."], "thickness_at_the_crystal's_density_nm": 1.52, "r²SCAN+rVV10_phase": "Of the 106 bonds that its middle has as cut, it has broken 0, and it has made 0 new. As vectors they lie 0.10 Å from the crystal's. The coordination there is 6.7. So it keeps its phase.", "energies": {"about": "The film's energy over that of its crystal under the same strain, for the area of its two faces, so it's their mean.", "surface_energy_J_per_m2": {"r²SCAN+rVV10": 1.311, "r²SCAN": 1.053, "PBEsol": 1.014, "LDA": 1.282, "one-shot HSE06": 0.969, "spread_as_percent_of_the_main_value": 26}, "the_compound's_usual_phase": "monoclinic (P2₁/c)", "the_film's_energy_over_that_phase's_crystal_meV_per_cation": {"r²SCAN+rVV10": 454.9, "r²SCAN": 415.7, "PBEsol": 378.1, "LDA": 399.9, "one-shot HSE06": 391.2}, "its_own_crystal's_part_of_that_meV_per_cation": {"r²SCAN+rVV10": 104.2, "r²SCAN": 134.2, "PBEsol": 106.9, "LDA": 57.0, "one-shot HSE06": 132.1}}, "r²SCAN+rVV10_stress": {"about": "The film's stress beyond its crystal's, as the mean of its two faces. It's positive where a face would shrink, and x is along the cell's first axis.", "surface_stress_N_per_m": {"xx": 4.19, "yy": 8.1, "xy": -0.81}, "the_crystal's_own_GPa": {"xx": -13.71, "yy": -13.99, "xy": -1.34}}, "levels_eV": {"the_top's_vacuum_over_the_bottom's": {"r²SCAN+rVV10": 0.0, "r²SCAN": 0.0, "PBEsol": 0.0, "LDA": 0.0}, "about_the_edges": "Against the vacuum beside each face. The film's own edges are its last filled and first empty levels, wherever in the film they lie. The crystal's edges are those of the bulk, placed by the mean potential at the middle layers' cations, so they leave out surface states and confinement.", "the_film's_own_edges": {"r²SCAN+rVV10": {"top": {"ionisation_energy": 7.0, "electron_affinity": 2.63}, "bottom": {"ionisation_energy": 7.0, "electron_affinity": 2.63}, "gap": 4.38}, "one-shot HSE06": {"top": {"ionisation_energy": 7.75, "electron_affinity": 2.17}, "bottom": {"ionisation_energy": 7.75, "electron_affinity": 2.17}, "gap": 5.58}}, "the_crystal's_edges": {"r²SCAN+rVV10": {"top": {"ionisation_energy": 7.01, "electron_affinity": 2.65}, "bottom": {"ionisation_energy": 7.01, "electron_affinity": 2.65}, "gap": 4.36}, "one-shot HSE06": {"top": {"ionisation_energy": 7.77, "electron_affinity": 2.21}, "bottom": {"ionisation_energy": 7.77, "electron_affinity": 2.21}, "gap": 5.56}}}, "r²SCAN+rVV10_structure": {"about": "Coordinations are Hoppe's effective ones, with their weighted bond lengths. An anion's charge is Bader's, with its hydrogens'. A face's anions are those down to 1.2 Å under its outer layer of cations.", "space_group_within_0.05_A": "P-1", "its_cut_leaves_two_like_faces": true, "the_crystal": {"coordination": 6.8, "bond_A": 2.126, "bader_charge_e": 2.67, "anions": ["8 O on 3 cations at 2.11 Å, -1.33 e", "8 O on 4 cations at 2.16 Å, -1.34 e"]}, "layers_of_cations_from_the_top": {"coordination": [5.8, 6.7, 6.7, 6.7, 5.8], "bond_A": [2.107, 2.134, 2.126, 2.134, 2.108], "bader_charge_e": [2.64, 2.67, 2.67, 2.67, 2.64]}, "spacings_between_them_A": [3.095, 3.044, 3.044, 3.095], "their_changes_from_the_crystal's_percent": [2.0, 0.4, 0.4, 2.0], "each_face's_anions_and_any_foreign_ones_inside": {"top": ["2 O on 2 cations at 2.00 Å, -1.26 e", "8 O on 3 cations at 2.15 Å, -1.33 e", "5 O on 4 cations at 2.18 Å, -1.35 e"], "bottom": ["2 O on 2 cations at 2.00 Å, -1.26 e", "8 O on 3 cations at 2.15 Å, -1.33 e", "5 O on 4 cations at 2.18 Å, -1.35 e"]}, "cell_A": [[7.099, 0.0, 0.0], [0.243, 12.071, 0.0], [0.0, 0.0, 28.9]], "fractional_positions": {"O": "0.8078 0.3312 0.7573; 0.1662 0.0770 0.7469; 0.6648 0.1033 0.7421; 0.2137 0.5942 0.7400; 0.5161 0.8248 0.7399; 0.1784 0.2844 0.7377; 0.7114 0.6060 0.7329; 0.9182 0.8411 0.7321; 0.4918 0.3215 0.7040; 0.4244 0.9985 0.6902; 0.9801 0.4975 0.6888; 0.1885 0.7673 0.6843; 0.9302 0.0325 0.6834; 0.4629 0.5179 0.6815; 0.8741 0.2788 0.6717; 0.2913 0.1655 0.6519; 0.4904 0.7222 0.6456; 0.8753 0.6679 0.6430; 0.6969 0.9053 0.6421; 0.2088 0.4031 0.6358; 0.1841 0.9418 0.6316; 0.6628 0.1203 0.6308; 0.7178 0.4400 0.6298; 0.2183 0.6046 0.6137; 0.9814 0.1568 0.5900; 0.4782 0.3286 0.5852; 0.9536 0.8269 0.5838; 0.4414 0.8564 0.5764; 0.9670 0.3597 0.5743; 0.6060 0.6101 0.5703; 0.3608 0.1156 0.5641; 0.7114 0.9988 0.5562; 0.9620 0.5789 0.5447; 0.3262 0.4783 0.5380; 0.0926 0.9749 0.5347; 0.2112 0.7384 0.5331; 0.7003 0.2332 0.5313; 0.7037 0.7721 0.5225; 0.2035 0.2679 0.5208; 0.7062 0.4362 0.5119; 0.4500 0.9849 0.4881; 0.9528 0.1534 0.4793; 0.4528 0.6489 0.4774; 0.4558 0.1880 0.4687; 0.9452 0.6827 0.4668; 0.0638 0.4463 0.4653; 0.8300 0.9429 0.4620; 0.1944 0.8422 0.4553; 0.4450 0.4224 0.4437; 0.7956 0.3056 0.4359; 0.5504 0.8109 0.4297; 0.1892 0.0615 0.4257; 0.7151 0.5646 0.4235; 0.2027 0.5941 0.4162; 0.6781 0.0926 0.4148; 0.1749 0.2643 0.4100; 0.9379 0.8167 0.3863; 0.4385 0.9812 0.3703; 0.4936 0.3008 0.3692; 0.9724 0.4793 0.3684; 0.9474 0.0182 0.3642; 0.4595 0.5158 0.3578; 0.2809 0.7531 0.3570; 0.6659 0.6989 0.3543; 0.8650 0.2558 0.3482; 0.2821 0.1424 0.3283; 0.6935 0.9034 0.3185; 0.2262 0.3887 0.3166; 0.9679 0.6539 0.3156; 0.1762 0.9237 0.3112; 0.7320 0.4228 0.3098; 0.6646 0.0999 0.2960; 0.2381 0.5802 0.2678; 0.4449 0.8153 0.2671; 0.9779 0.1370 0.2623; 0.9427 0.8272 0.2601; 0.6403 0.5966 0.2600; 0.4917 0.3181 0.2579; 0.9901 0.3444 0.2530; 0.3486 0.0903 0.2427", "Zr": "0.9243 0.1945 0.7291; 0.3939 0.1661 0.7169; 0.6863 0.9430 0.7134; 0.4463 0.6809 0.7121; 0.9644 0.6692 0.7108; 0.2392 0.4300 0.7066; 0.7197 0.4277 0.7058; 0.1506 0.9380 0.7047; 0.4571 0.0150 0.6138; 0.9777 0.5120 0.6096; 0.2234 0.7714 0.6077; 0.9131 0.0024 0.6066; 0.7443 0.2669 0.6056; 0.4526 0.4983 0.6050; 0.6939 0.7593 0.5982; 0.2107 0.2557 0.5961; 0.9683 0.8394 0.5065; 0.4717 0.3393 0.5049; 0.2209 0.0962 0.5002; 0.7266 0.5983 0.5000; 0.4299 0.8227 0.4999; 0.9354 0.3251 0.4999; 0.6844 0.0821 0.4951; 0.1880 0.5819 0.4934; 0.9456 0.1657 0.4039; 0.4625 0.6615 0.4017; 0.7037 0.9230 0.3950; 0.4120 0.1541 0.3944; 0.2433 0.4186 0.3933; 0.9331 0.6498 0.3923; 0.1785 0.9093 0.3904; 0.6994 0.4061 0.3861; 0.0058 0.4833 0.2952; 0.4365 0.9937 0.2941; 0.9172 0.9916 0.2934; 0.1920 0.7520 0.2892; 0.7101 0.7405 0.2879; 0.4702 0.4785 0.2865; 0.7625 0.2554 0.2831; 0.2321 0.2270 0.2709"}}, "run_times": ["a crystal's r²SCAN+rVV10 relaxation in VASP, with steps from PET-MAD, 3 runs (12 to 24 atoms): 274 to 1,154 s each on 16 vCPUs (AMD EPYC).", "a search of the faces with the learned potential PET-MAD, 2 runs (120 atoms): 501 to 571 s each on 16 vCPUs (AMD EPYC, Intel Xeon).", "a film's r²SCAN+rVV10 relaxation in VASP, with steps from PET-MAD, 3 runs (120 atoms): 951 to 1,027 s each on 32 vCPUs (AMD EPYC).", "relaxations with the learned potential PET-MAD, 2 runs (120 atoms): 122 to 141 s each on 8 vCPUs (Intel Xeon).", "a film's single points in VASP, in r²SCAN+rVV10, r²SCAN, PBEsol and the LDA, with Bader's charges by critic2 (120 atoms): 2,812 s on 32 vCPUs (AMD EPYC).", "a film's one-shot HSE06 single point in VASP, after one in r²SCAN+rVV10 (120 atoms): 8,124 s on 32 vCPUs (Intel Xeon).", "a crystal's single points in VASP, in r²SCAN+rVV10, r²SCAN, PBEsol and the LDA, with Bader's charges by critic2, 2 runs (24 atoms): 391 to 409 s each on 8 vCPUs (AMD EPYC, Intel Xeon).", "a crystal's one-shot HSE06 single point in VASP, after one in r²SCAN+rVV10, 3 runs (24 atoms): 330 to 955 s each on 16 vCPUs (AMD EPYC).", "a crystal's single points in VASP, in r²SCAN+rVV10, r²SCAN, PBEsol and the LDA, with Bader's charges by critic2, 2 runs (12 to 24 atoms): 179 to 523 s each on 16 vCPUs (AMD EPYC).", "a crystal's one-shot HSE06 single point in VASP, after one in r²SCAN+rVV10 (12 atoms): 197 s on 8 vCPUs (AMD EPYC)."]}